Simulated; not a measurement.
{"formula": "Te", "space_group": "P3_121", "property": "relaxed structure and ground state", "method": {"name": "rev-vdW-DF2", "program": "VASP 6.6.1", "in_general": "The crystal is relaxed with density functional theory in VASP, a plane-wave PAW code, using rev-vdW-DF2, a nonlocal van der Waals functional, with spin. DFT starts from a learned potential's guess (PET-MAD or PET-OMat) where that lies near the starting structure, and from the starting structure too where the guess goes far. A few collinear magnetic orders are tried wherever a moment survives, and the relaxation keeps the starting symmetry unless such an order lowers it. All this is at 0 K, for perfectly ordered crystals, without zero-point energy, spin–orbit coupling or a Hubbard U. VASP gives the energies, forces and stresses, and our own optimiser moves the atoms and the cell, with the stress corrected for the finite cutoff.", "as_run": ["These runs have the PAW file Te_sv_GW, which has Te's 4s, 4p and 4d shells in the valence, though most of our runs in VASP freeze those."], "caveats": ["Spin–orbit coupling, which is left out, may narrow or close this gap. In our tests on 257 tellurides, pooled over methods from PBE and r²SCAN to hybrids and G₀W₀, it took 0.2 eV off the gap in the median, and up to 0.6."]}, "structure": {"cell": {"a": 4.436, "c": 5.98}, "sites": [["Te", "3a", 0.2762, 0, "1/3"]], "relaxed_in": "rev-vdW-DF2", "starting_structure": "a measured one from the Crystallography Open Database", "before_relaxation": {"space_group": "P3_121", "cell": {"a": 4.457, "c": 5.929}, "sites": [["Te", "3a", 0.2633, 0, "1/3"]]}}, "values": {"volume_Å3_per_atom": 33.97, "density_g_per_cm3": 6.24, "formation_energy_eV_per_atom": 0.0, "band_gap_eV": 0.1, "least_direct_gap_eV": 0.12, "magnetic_order": "none"}, "measured": ["Measured at an unlisted temperature: a = 4.457 Å and c = 5.929 Å (Cherin and Unger, Acta Crystallographica 23, 670, 1967; COD 2310839). The relaxed volume is 0.1% smaller. In the measured cell, the relaxed fractional coordinates put every atom within 0.06 Å of its measured place."], "notes_on_the_results": {"notes": ["Relaxed Te: space group P3_121, 3 atoms in the primitive cell, 33.97 Å³ per atom, 6.24 g/cm³", "Neighbours: Te has 6 Te (2 at 2.91 and 4 at 3.44 Å, the nearest two 102° apart).", "The strongest bonds, judged by their lengths, form chains, and the shortest contact between those is Te–Te at 3.44 Å.", "Formation energy: 0.000 eV per atom, from trigonal Te (space group P3_121).", "Magnetism: no moments survive from a start with parallel spins.", "Band gap (rev-vdW-DF2): 0.10 eV, indirect, from a point near k = (0.33, 0.33, 0.48) to H. At their nearest, the two edges' k-points lie 0.03 Å⁻¹ apart. The least direct gap is 0.12 eV, at a point near k = (0.33, 0.33, 0.49). Spin–orbit coupling, which is left out, may narrow or close this gap. In our tests on 257 tellurides, pooled over methods from PBE and r²SCAN to hybrids and G₀W₀, it took 0.2 eV off the gap in the median, and up to 0.6. Here k is in the reciprocal axes of the conventional cell.", "These runs have the PAW file Te_sv_GW, which has Te's 4s, 4p and 4d shells in the valence, though most of our runs in VASP freeze those."]}, "run_times": {"this_calculation": ["VASP, rev-vdW-DF2 single point, 2 runs (3 atoms): 27 s (48 k-points, spin-polarised, light settings) and 59 s (288 k-points) on 16 vCPUs (AMD EPYC).", "The learned potential PET-OMat, finite-difference Hessian to precondition DFT's relaxation, 2 runs (3 atoms): 12 to 14 s each on 4 vCPUs (AMD EPYC).", "VASP, rev-vdW-DF2 relaxation, 2 runs (3 atoms, 5 steps): 3.1 min (100 k-points) and 5.3 min (240 k-points) on 16 vCPUs (AMD EPYC).", "VASP, rev-vdW-DF2 single point with band energies (3 atoms, 240 k-points, bands at 181 k-points): 2.3 min on 16 vCPUs (AMD EPYC).", "Together these used 3.3 vCPU-hours."]}}